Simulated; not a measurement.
{"formula": "Ca2Zn2Ge", "space_group": "C2/m", "property": "electric field gradients and quadrupole couplings", "method": {"name": "r²SCAN", "program": "dft", "known_error": "In our tests on 74 crystals, 83 quadrupole couplings of various elements lay typically 10% from the measured ones, and within 25% four times in five, though small ones can be far off."}, "notes": ["The gradients are for atoms at rest. Vzz is the tensor's principal value of largest size. A coupling is the size of eQVzz/h, for the isotope's tabulated quadrupole moment Q (Stone, IAEA, INDC(NDS)-0833, 2021). A site's number counts its element's sites in the structure's order."], "caution": "Some of these results are doubtful; see the notes after them.", "values": {"sites": {"Ca1": {"Vzz_1e21_V_per_m2": 0.87, "asymmetry": 0.31, "isotope": "43Ca", "quadrupole_coupling_size_MHz": 0.863, "highest_NQR_line_MHz": 0.183}, "Ca2": {"Vzz_1e21_V_per_m2": 0.46, "asymmetry": 0.42, "isotope": "43Ca", "quadrupole_coupling_size_MHz": 0.454, "highest_NQR_line_MHz": 0.096}, "Zn1": {"Vzz_1e21_V_per_m2": 4.9, "asymmetry": 0.22, "Vzz_axis": "at 82° to its shortest bond (to Ge)", "isotope": "67Zn", "quadrupole_coupling_size_MHz": 14.5, "highest_NQR_line_MHz": 4.3}, "Zn2": {"Vzz_1e21_V_per_m2": -4.43, "asymmetry": 0.02, "Vzz_axis": "towards a neighbouring Ge", "isotope": "67Zn", "quadrupole_coupling_size_MHz": 13.1, "highest_NQR_line_MHz": 3.92}, "Ge": {"Vzz_1e21_V_per_m2": -1.86, "asymmetry": 0.78, "isotope": "73Ge", "quadrupole_coupling_size_MHz": 8.8, "highest_NQR_line_MHz": 1.39}}}, "structure": {"cell": {"a": 10.601, "b": 4.345, "c": 10.961, "beta": 116.6}, "sites": [["Ca", "4i", 0.0214, 0, 0.3424], ["Ca", "4i", 0.1972, 0, 0.112], ["Zn", "4i", 0.3587, 0, 0.4455], ["Zn", "4i", 0.4927, 0, 0.113], ["Ge", "4i", 0.2763, 0, 0.6657]], "relaxed_in": "r²SCAN", "starting_structure": "a calculated one from the Alexandria database"}, "ground_state": {"method": "r²SCAN", "program": "dft", "energy_above_hull_meV_per_atom": 61, "magnetic_order": "none"}, "notes_on_the_results": {"notes": ["At Ca1, Ca2 and Ge, a coarser mesh of k-points may change the gradient by up to a quarter, or by 0.04 × 10²¹ V/m² where it is small."]}, "run_times": {"this_property": ["r²SCAN single point with electric field gradients, 2 runs (10 atoms): 25 s (960 k-points) and 34 s (1,920 k-points) on 16 vCPUs (AMD EPYC)."]}}